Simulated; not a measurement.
{"material": "amorphous Ta₇₇Si₂₃ oxide", "nominal_atomic_percent": {"O": 70.46, "Si": 6.79, "Ta": 22.75}, "how_its_cells_were_made": "The learned potential PET-MAD-S 1.6 cooled 6 melts of about 99 atoms (starting temperature 4200 to 4400 K) at 92 to 98 K/ps, with its pressure corrected to DFT's, to 45% of their starting temperature, and then to 300 K in a few ps. VASP, in r²SCAN+rVV10 without spin, then relaxed each glass's atoms and volume at 0 K. Springs kept the hot anions from pairing. So fast a quench leaves more disorder than a real glass has, and the composition may really crystallise or unmix.", "cells": 6, "density": {"method": "The volume that VASP's r²SCAN+rVV10 gave after the learned potential's quench.", "known_error": "It was 4% from the measured density (root mean square) in 45 oxide glasses and dense films.", "g_per_cm3": 6.37}, "thermal_conductivity": {"method": "Calculated by the harmonic theory of Allen and Feldman, in r²SCAN+rVV10 without spin, by our plane-wave PAW DFT code. That relaxed each cell's atoms again at its volume, to 0.003 eV/Å, and found its force constants by perturbation theory, at 500 eV and Γ. They were interpolated to 4×4×4 wavevectors, with the long-ranged forces of the Born charges. A mode's diffusivity sums its couplings to the others by the heat flux, and we gave that sum's delta function a Gaussian's standard deviation of 1.1 to 1.2 meV, which is four spacings of the lower half of the modes. The modes have Bose–Einstein statistics, and the structure is frozen at every temperature. Anharmonicity, the long free paths of sound waves, any electrons' heat and a film's interfaces are left out.", "known_error": "It usually reads low, and it failed its check on films. For about 55 bulk oxide glasses at room temperature, it gave a median 0.8 of the measured value, and 0.65 to 1.1 for eight in ten. About a quarter of those were measured as diffusivities, which we multiplied by our own heat capacities. For 19 oxide and nitride films the median was 0.8 too, but that range was 0.5 to 1.6, and it predicted the changes between one laboratory's films no better than assuming none. In–Zn and In–Ga–Zn oxides read 0.45 to 0.75, and no oxide of Hf or Zr could be checked. Other temperatures are nearly unchecked, and the cold values can be much lower still, as Si₃N₄'s was at 100 K.", "numerical_tests": "In tests on three to fourteen oxide cells each, other k-points, a higher cutoff or HSE06 moved the value at 300 K by under 2%. Twice the atoms moved Al₂O₃'s by 2%, and SiO₂'s by −1 ± 8%. VASP's force constants, with our own sum, agreed within 3% in two cells.", "cautions": ["Some of these results are doubtful; see the notes after them."], "at_300_k_w_per_m_k": 0.625, "its_standard_error_over_the_cells": 0.01, "by_cell_at_300_k_w_per_m_k": {"1": 0.614, "2": 0.601, "3": 0.666, "4": 0.601, "5": 0.653, "6": 0.615}, "thermal_diffusivity_at_300_k_mm2_per_s": 0.303, "by_temperature_w_per_m_k": {"100 K": 0.332, "150 K": 0.441, "200 K": 0.52, "250 K": 0.579, "300 K": 0.625, "400 K": 0.689, "500 K": 0.728, "600 K": 0.754}, "notes_on_the_results": {"cautions": ["In cell 4, some interpolated modes away from Γ are imaginary, and are left out."]}}, "minimum_thermal_conductivity": {"method": "Cahill and Pohl's formula, for comparison, with the speeds of sound from Voigt's averages of VASP's r²SCAN+rVV10 elastic constants. For those a learned potential proposed how the ions follow a strain.", "known_error": "For about 75 oxides and nitrides, the value at 300 K was a median 1.0 times the measured one, and 0.7 to 1.6 for eight in ten. Such cells' Young's moduli average about a fifth under the measured ones, so the speeds are probably a tenth low.", "longitudinal_and_transverse_speeds_km_per_s": [4.02, 2.29], "at_300_k_w_per_m_k": 0.76, "at_high_temperature_w_per_m_k": 0.82}, "thermodynamics": {"method": "Our harmonic sums over the same r²SCAN+rVV10 modes of our DFT code, at constant volume.", "known_error": "They weren't checked against measurements. They leave out anharmonicity, expansion, the glass transition and the configurational entropy.", "heat_capacity_j_per_g_k": {"100 K": 0.138, "150 K": 0.203, "200 K": 0.254, "250 K": 0.293, "300 K": 0.324, "400 K": 0.367, "500 K": 0.393, "600 K": 0.41}, "vibrational_entropy_at_300_k_j_per_k_and_mole_of_atoms": 19.2, "zero_point_energy_mev_per_atom": 78.3}, "vibrations": {"method": "Our sums over the same harmonic r²SCAN+rVV10 modes and Allen–Feldman diffusivities of our DFT code, with the cells pooled. A participation ratio is 1 where all atoms share a mode's energy equally.", "known_error": "They weren't checked against measurements. In four cells of various glasses, VASP's wavenumbers agreed within about 5 cm⁻¹ (root mean square). So small a cell describes the lowest band poorly, and overstates a localised mode's participation ratio.", "columns": ["per cent of the modes", "their mean diffusivity in mm²/s", "per cent of the conductivity at 300 K", "their mean participation ratio at Γ", "per cent of the infrared intensity at Γ, by the Born charges of every cell"], "by_wavenumber_per_cm": {"0 to 100": [10.6, 0.509, 25.0, 0.24, 0.6], "100 to 200": [16.1, 0.344, 24.7, 0.36, 3.4], "200 to 300": [15.4, 0.296, 18.9, 0.39, 9.6], "300 to 400": [13.8, 0.259, 13.3, 0.35, 10.9], "400 to 500": [10.6, 0.153, 5.3, 0.23, 7.1], "500 to 600": [7.8, 0.131, 2.7, 0.16, 14.2], "600 to 700": [7.3, 0.217, 3.5, 0.18, 19.4], "700 to 800": [4.6, 0.311, 2.5, 0.19, 11.6], "800 to 900": [4.4, 0.352, 2.1, 0.21, 10.0], "900 to 1000": [4.5, 0.272, 1.3, 0.16, 7.2], "1000 to 1100": [4.0, 0.184, 0.6, 0.11, 5.1], "1100 to 1200": [0.8, 0.115, 0.1, 0.05, 1.1]}}, "dielectric_response": {"method": "Perturbation theory in r²SCAN+rVV10 by our DFT code, on a shifted 2×2×2 mesh, with the ions' part from the harmonic modes at Γ. One soft mode can dominate that part in a cell, so these are medians over every cell.", "known_error": "These weren't themselves checked against measurements. In 356 oxide cells both constants were a median 2% above those of a method in VASP, whose static constant erred by about 25% against measured oxides. That one was 1.6 to 1.8 times too high for five of nine films with much La or Zr, and only 0.4 to 0.6 of the four highest measured constants, those of Nb₂O₅, SrTa₂O₆, LaLuO₃ and a bismuth borate.", "electronic_dielectric_constant": 3.81, "static_dielectric_constant": 15.5, "mean_born_charges_e": {"O": -2.32, "Si": 4.02, "Ta": 5.99}}, "run_times": ["r²SCAN+rVV10 relaxation, perturbation theory with a field and Allen–Feldman sums in our DFT code, 6 runs (98 to 102 atoms): 499 to 590 s each on 16 vCPUs (AMD EPYC)."]}